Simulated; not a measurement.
{"series": "N2H4* + I* → NH2NH* + HI*, on the clean faces of conductors", "what_changes": "the face", "about": "These values are gathered from the members' own records, and the series may have further members that aren't given here. A pair of members is compared in the methods that have both. The methods disagree on it if two put it in opposite orders, each by more than any stated margin, and it's otherwise too close to tell if one is within that margin. Signs are counted likewise. A percentage is null where the mean size is within the margin. Agreement between methods doesn't show that they're right.", "quantities": [{"quantity": "the reaction's energy, in eV", "methods_and_checks": ["Plane-wave PAW DFT. rev-vdW-DF2 made the structures and vibrations, from starts that learned potentials proposed, and r²SCAN+rVV10, optB88-vdW and RPBE are single points on those structures. optB88-vdW is close kin to rev-vdW-DF2, so their agreement shows little, and RPBE has no dispersion, so it binds large fragments too weakly. A star marks what is adsorbed. Each fragment is alone in its cell on a clean face, where a film that grows is crowded and rough. Energies are electronic, with no zero-point energy unless they say so. Against 9 binding energies of H, O and small molecules on Ru, Rh and Ir, derived from measurements, the mean absolute error was 0.33 eV (29% of the mean size) in rev-vdW-DF2, 0.49 (43%) in r²SCAN+rVV10, 0.33 (29%) in optB88-vdW and 0.29 (25%) in RPBE. In rev-vdW-DF2, all of them were too strong. RPBE's error is mostly that of NH₃ and two alkanes, which it binds too weakly or not at all. In rev-vdW-DF2, 7 differences between them of over 0.2 eV (0.61 on average) were 25% off, and 100% had the right sign. So rev-vdW-DF2 missed our pass mark (0.2 eV and 25%, with differences under 50% off and 85% right in sign). Trends between faces are barely tested. No measured case had a halogen, a precursor or a large ligand, or was on Mo or a compound."], "members": [{"member": "Cu(111)", "rev-vdW-DF2": 1.66, "r²SCAN+rVV10": 1.74, "optB88-vdW": 1.66, "RPBE": 1.86}, {"member": "Mo(110)", "rev-vdW-DF2": 1.19, "r²SCAN+rVV10": 1.33, "optB88-vdW": 1.19, "RPBE": 1.25}, {"member": "Mo(111)", "rev-vdW-DF2": 1.28, "r²SCAN+rVV10": 1.39, "optB88-vdW": 1.31, "RPBE": 1.4}, {"member": "Mo(321)", "rev-vdW-DF2": 1.33, "r²SCAN+rVV10": 1.5, "optB88-vdW": 1.33, "RPBE": 1.43}, {"member": "TiN(100)", "rev-vdW-DF2": 1.62, "r²SCAN+rVV10": 1.78, "optB88-vdW": 1.61, "RPBE": 1.6}, {"member": "β-Mo₂N(001)", "rev-vdW-DF2": 1.69, "r²SCAN+rVV10": 1.84, "optB88-vdW": 1.67, "RPBE": 1.68}, {"member": "ε-TaN(10-11)", "rev-vdW-DF2": 1.04, "r²SCAN+rVV10": 1.18, "optB88-vdW": 1.06, "RPBE": 1.16}]}, {"quantity": "the barrier, as the rise from the reactants to the highest of them, the top and the products, in eV"}]}